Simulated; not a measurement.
{"series": "Core levels after adsorption of SiMe3(NMe2) on the bare (110) faces of zinc-blende semiconductors", "what_changes": "the compound", "about": "These values are gathered from the members' own records, and the series may have further members that aren't given here. A pair of members is compared in the methods that have both. The methods disagree on it if two put it in opposite orders, each by more than any stated margin, and it's otherwise too close to tell if one is within that margin. Signs are counted likewise. A percentage is null where the mean size is within the margin. Agreement between methods doesn't show that they're right.", "quantities": [{"quantity": "Si 2p3/2 binding energy from the clean face's vacuum level, in eV", "methods_and_checks": ["Plane-wave PAW DFT in VASP 6.6.1, as the difference of total energies with and without a core hole, corrected on a surface for the hole's periodic images. Each functional takes the same structure, which r²SCAN+rVV10 in our DFT code relaxed, mostly from a learned potential's proposal. Each element's binding energies are tied to one measured line, so the functionals' agreement on their size shows little, and it's their changes between members that test them. The runs have a frozen core, and on our test molecules r²SCAN's 2p shifts of Al, Si, P and S were on average 6 to 7% larger than all-electron PySCF's, by up to 0.6 eV, and some metals' were off by as large a share or more. A small shift whose initial- and final-state parts nearly cancel can be off by a larger one. A member with unlike atoms of an element gives the sort that its note names. Unless the quantity names an element, that atom can be of another element from one member to the next, as the one that binds comes first. Outside metals each face has its own zero, its vacuum level, so a change of binding energy between faces includes that of their potentials, and spectra wouldn't show it as it stands. Members can differ in their site and coverage, and their own records have the known errors."], "members": [{"member": "bare GaAs(110)", "note": "2p3/2 of Si in SiMe3(NMe2), bonded to N and 3 C; its sort is unchecked against measurements", "r²SCAN": 106.26, "HSE06": 106.27, "PBEsol": 106.2}, {"member": "bare InP(110)", "note": "2p3/2 of Si in SiMe3(NMe2), bonded to N and 3 C; its sort is unchecked against measurements", "r²SCAN": 106.08, "HSE06": 106.08, "PBEsol": 106.03}, {"member": "bare In₀.₅Ga₀.₅As(110)", "note": "2p3/2 of Si in SiMe3(NMe2), bonded to N and 3 C; its sort is unchecked against measurements", "r²SCAN": 106.07, "HSE06": 106.08, "PBEsol": 106.01}, {"member": "bare zinc-blende ZnS(110)", "note": "2p3/2 of Si in SiMe3(NMe2), bonded to N and 3 C; its sort is unchecked against measurements", "r²SCAN": 106.33, "HSE06": 106.35, "PBEsol": 106.28}], "agreement": {"margin": 0.1, "all methods": {"on_each_member's_sign": {"agree": 4, "disagree": 0}, "on_each_pair's_order": {"agree": 4, "disagree": 0, "too_close_to_tell": 2}}, "HSE06 against r²SCAN": {"on_each_member's_sign": {"agree": 4, "disagree": 0}, "on_each_pair's_order": {"agree": 4, "disagree": 0, "too_close_to_tell": 2}, "mean_difference": 0.01, "mean_absolute_difference_as_percent_of_the_mean_size": 0.0, "mean_absolute_difference_in_changes_between_members_as_percent_of_their_mean_size": 6.3}, "PBEsol against r²SCAN": {"on_each_member's_sign": {"agree": 4, "disagree": 0}, "on_each_pair's_order": {"agree": 4, "disagree": 0, "too_close_to_tell": 2}, "mean_difference": -0.055, "mean_absolute_difference_as_percent_of_the_mean_size": 0.1, "mean_absolute_difference_in_changes_between_members_as_percent_of_their_mean_size": 4.2}}}, {"quantity": "shift from free SiMe3(NMe2)'s Si bonded to N and 3 C, in eV", "methods_and_checks": ["Plane-wave PAW DFT in VASP 6.6.1, as the difference of total energies with and without a core hole, corrected on a surface for the hole's periodic images. Each functional takes the same structure, which r²SCAN+rVV10 in our DFT code relaxed, mostly from a learned potential's proposal. Each element's binding energies are tied to one measured line, so the functionals' agreement on their size shows little, and it's their changes between members that test them. The runs have a frozen core, and on our test molecules r²SCAN's 2p shifts of Al, Si, P and S were on average 6 to 7% larger than all-electron PySCF's, by up to 0.6 eV, and some metals' were off by as large a share or more. A small shift whose initial- and final-state parts nearly cancel can be off by a larger one. A member with unlike atoms of an element gives the sort that its note names. Unless the quantity names an element, that atom can be of another element from one member to the next, as the one that binds comes first. Outside metals each face has its own zero, its vacuum level, so a change of binding energy between faces includes that of their potentials, and spectra wouldn't show it as it stands. Members can differ in their site and coverage, and their own records have the known errors."], "members": [{"member": "bare GaAs(110)", "note": "2p3/2 of Si in SiMe3(NMe2), bonded to N and 3 C; counted from free SiMe3(NMe2)'s Si bonded to N and 3 C; its sort is unchecked against measurements", "r²SCAN": 0.41, "HSE06": 0.39, "PBEsol": 0.34}, {"member": "bare InP(110)", "note": "2p3/2 of Si in SiMe3(NMe2), bonded to N and 3 C; counted from free SiMe3(NMe2)'s Si bonded to N and 3 C; its sort is unchecked against measurements", "r²SCAN": 0.22, "HSE06": 0.2, "PBEsol": 0.17}, {"member": "bare In₀.₅Ga₀.₅As(110)", "note": "2p3/2 of Si in SiMe3(NMe2), bonded to N and 3 C; counted from free SiMe3(NMe2)'s Si bonded to N and 3 C; its sort is unchecked against measurements", "r²SCAN": 0.21, "HSE06": 0.2, "PBEsol": 0.15}, {"member": "bare zinc-blende ZnS(110)", "note": "2p3/2 of Si in SiMe3(NMe2), bonded to N and 3 C; counted from free SiMe3(NMe2)'s Si bonded to N and 3 C; its sort is unchecked against measurements", "r²SCAN": 0.48, "HSE06": 0.47, "PBEsol": 0.43}], "agreement": {"margin": 0.1, "all methods": {"on_each_member's_sign": {"agree": 4, "disagree": 0}, "on_each_pair's_order": {"agree": 4, "disagree": 0, "too_close_to_tell": 2}}, "HSE06 against r²SCAN": {"on_each_member's_sign": {"agree": 4, "disagree": 0}, "on_each_pair's_order": {"agree": 4, "disagree": 0, "too_close_to_tell": 2}, "mean_difference": -0.015, "mean_absolute_difference_as_percent_of_the_mean_size": 4.5, "mean_absolute_difference_in_changes_between_members_as_percent_of_their_mean_size": 4.0}, "PBEsol against r²SCAN": {"on_each_member's_sign": {"agree": 4, "disagree": 0}, "on_each_pair's_order": {"agree": 4, "disagree": 0, "too_close_to_tell": 2}, "mean_difference": -0.0575, "mean_absolute_difference_as_percent_of_the_mean_size": 17.4, "mean_absolute_difference_in_changes_between_members_as_percent_of_their_mean_size": 7.0}}}, {"quantity": "N 1s binding energy from the clean face's vacuum level, in eV", "methods_and_checks": ["Plane-wave PAW DFT in VASP 6.6.1, as the difference of total energies with and without a core hole, corrected on a surface for the hole's periodic images. Each functional takes the same structure, which r²SCAN+rVV10 in our DFT code relaxed, mostly from a learned potential's proposal. Each element's binding energies are tied to one measured line, so the functionals' agreement on their size shows little, and it's their changes between members that test them. The runs have a frozen core, and on our test molecules r²SCAN's 2p shifts of Al, Si, P and S were on average 6 to 7% larger than all-electron PySCF's, by up to 0.6 eV, and some metals' were off by as large a share or more. A small shift whose initial- and final-state parts nearly cancel can be off by a larger one. A member with unlike atoms of an element gives the sort that its note names. Unless the quantity names an element, that atom can be of another element from one member to the next, as the one that binds comes first. Outside metals each face has its own zero, its vacuum level, so a change of binding energy between faces includes that of their potentials, and spectra wouldn't show it as it stands. Members can differ in their site and coverage, and their own records have the known errors."], "members": [{"member": "bare GaAs(110)", "note": "1s of N in SiMe3(NMe2), bonded to 2 C and Si, and to Ga of the surface; its sort is unchecked against measurements", "r²SCAN": 404.43, "HSE06": 404.48, "PBEsol": 404.52}, {"member": "bare InP(110)", "note": "1s of N in SiMe3(NMe2), bonded to 2 C and Si, and to In of the surface; its sort is unchecked against measurements", "r²SCAN": 404.17, "HSE06": 404.21, "PBEsol": 404.27}, {"member": "bare In₀.₅Ga₀.₅As(110)", "note": "1s of N in SiMe3(NMe2), bonded to 2 C and Si, and to In of the surface; its sort is unchecked against measurements", "r²SCAN": 404.11, "HSE06": 404.16, "PBEsol": 404.2}, {"member": "bare zinc-blende ZnS(110)", "note": "1s of N in SiMe3(NMe2), bonded to 2 C and Si, and to Zn of the surface; its sort is unchecked against measurements", "r²SCAN": 404.58, "HSE06": 404.61, "PBEsol": 404.69}], "agreement": {"margin": 0.1, "all methods": {"on_each_member's_sign": {"agree": 4, "disagree": 0}, "on_each_pair's_order": {"agree": 5, "disagree": 0, "too_close_to_tell": 1}}, "HSE06 against r²SCAN": {"on_each_member's_sign": {"agree": 4, "disagree": 0}, "on_each_pair's_order": {"agree": 5, "disagree": 0, "too_close_to_tell": 1}, "mean_difference": 0.0425, "mean_absolute_difference_as_percent_of_the_mean_size": 0.0, "mean_absolute_difference_in_changes_between_members_as_percent_of_their_mean_size": 4.2}, "PBEsol against r²SCAN": {"on_each_member's_sign": {"agree": 4, "disagree": 0}, "on_each_pair's_order": {"agree": 5, "disagree": 0, "too_close_to_tell": 1}, "mean_difference": 0.0975, "mean_absolute_difference_as_percent_of_the_mean_size": 0.0, "mean_absolute_difference_in_changes_between_members_as_percent_of_their_mean_size": 4.2}}}, {"quantity": "shift from free SiMe3(NMe2)'s N bonded to 2 C and Si, in eV", "methods_and_checks": ["Plane-wave PAW DFT in VASP 6.6.1, as the difference of total energies with and without a core hole, corrected on a surface for the hole's periodic images. Each functional takes the same structure, which r²SCAN+rVV10 in our DFT code relaxed, mostly from a learned potential's proposal. Each element's binding energies are tied to one measured line, so the functionals' agreement on their size shows little, and it's their changes between members that test them. The runs have a frozen core, and on our test molecules r²SCAN's 2p shifts of Al, Si, P and S were on average 6 to 7% larger than all-electron PySCF's, by up to 0.6 eV, and some metals' were off by as large a share or more. A small shift whose initial- and final-state parts nearly cancel can be off by a larger one. A member with unlike atoms of an element gives the sort that its note names. Unless the quantity names an element, that atom can be of another element from one member to the next, as the one that binds comes first. Outside metals each face has its own zero, its vacuum level, so a change of binding energy between faces includes that of their potentials, and spectra wouldn't show it as it stands. Members can differ in their site and coverage, and their own records have the known errors."], "members": [{"member": "bare GaAs(110)", "note": "1s of N in SiMe3(NMe2), bonded to 2 C and Si, and to Ga of the surface; counted from free SiMe3(NMe2)'s N bonded to 2 C and Si; its sort is unchecked against measurements", "r²SCAN": 0.7, "HSE06": 0.71, "PBEsol": 0.63}, {"member": "bare InP(110)", "note": "1s of N in SiMe3(NMe2), bonded to 2 C and Si, and to In of the surface; counted from free SiMe3(NMe2)'s N bonded to 2 C and Si; its sort is unchecked against measurements", "r²SCAN": 0.44, "HSE06": 0.45, "PBEsol": 0.38}, {"member": "bare In₀.₅Ga₀.₅As(110)", "note": "1s of N in SiMe3(NMe2), bonded to 2 C and Si, and to In of the surface; counted from free SiMe3(NMe2)'s N bonded to 2 C and Si; its sort is unchecked against measurements", "r²SCAN": 0.38, "HSE06": 0.39, "PBEsol": 0.31}, {"member": "bare zinc-blende ZnS(110)", "note": "1s of N in SiMe3(NMe2), bonded to 2 C and Si, and to Zn of the surface; counted from free SiMe3(NMe2)'s N bonded to 2 C and Si; its sort is unchecked against measurements", "r²SCAN": 0.84, "HSE06": 0.85, "PBEsol": 0.8}], "agreement": {"margin": 0.1, "all methods": {"on_each_member's_sign": {"agree": 4, "disagree": 0}, "on_each_pair's_order": {"agree": 5, "disagree": 0, "too_close_to_tell": 1}}, "HSE06 against r²SCAN": {"on_each_member's_sign": {"agree": 4, "disagree": 0}, "on_each_pair's_order": {"agree": 5, "disagree": 0, "too_close_to_tell": 1}, "mean_difference": 0.01, "mean_absolute_difference_as_percent_of_the_mean_size": 1.7, "mean_absolute_difference_in_changes_between_members_as_percent_of_their_mean_size": 0.0}, "PBEsol against r²SCAN": {"on_each_member's_sign": {"agree": 4, "disagree": 0}, "on_each_pair's_order": {"agree": 5, "disagree": 0, "too_close_to_tell": 1}, "mean_difference": -0.06, "mean_absolute_difference_as_percent_of_the_mean_size": 10.2, "mean_absolute_difference_in_changes_between_members_as_percent_of_their_mean_size": 6.1}}}, {"quantity": "C 1s binding energy from the clean face's vacuum level, in eV", "methods_and_checks": ["Plane-wave PAW DFT in VASP 6.6.1, as the difference of total energies with and without a core hole, corrected on a surface for the hole's periodic images. Each functional takes the same structure, which r²SCAN+rVV10 in our DFT code relaxed, mostly from a learned potential's proposal. Each element's binding energies are tied to one measured line, so the functionals' agreement on their size shows little, and it's their changes between members that test them. The runs have a frozen core, and on our test molecules r²SCAN's 2p shifts of Al, Si, P and S were on average 6 to 7% larger than all-electron PySCF's, by up to 0.6 eV, and some metals' were off by as large a share or more. A small shift whose initial- and final-state parts nearly cancel can be off by a larger one. A member with unlike atoms of an element gives the sort that its note names. Unless the quantity names an element, that atom can be of another element from one member to the next, as the one that binds comes first. Outside metals each face has its own zero, its vacuum level, so a change of binding energy between faces includes that of their potentials, and spectra wouldn't show it as it stands. Members can differ in their site and coverage, and their own records have the known errors."], "members": [{"member": "bare GaAs(110)", "note": "1s of C in SiMe3(NMe2), bonded to 3 H and N; its sort is unchecked against measurements", "r²SCAN": 290.64, "HSE06": 290.63, "PBEsol": 290.53}, {"member": "bare InP(110)", "note": "1s of C in SiMe3(NMe2), bonded to 3 H and N; its sort is unchecked against measurements", "r²SCAN": 290.56, "HSE06": 290.55, "PBEsol": 290.47}, {"member": "bare In₀.₅Ga₀.₅As(110)", "note": "1s of C in SiMe3(NMe2), bonded to 3 H and N; its sort is unchecked against measurements", "r²SCAN": 290.55, "HSE06": 290.55, "PBEsol": 290.44}, {"member": "bare zinc-blende ZnS(110)", "note": "1s of C in SiMe3(NMe2), bonded to 3 H and N; its sort is unchecked against measurements", "r²SCAN": 290.94, "HSE06": 290.96, "PBEsol": 290.86}], "agreement": {"margin": 0.1, "all methods": {"on_each_member's_sign": {"agree": 4, "disagree": 0}, "on_each_pair's_order": {"agree": 3, "disagree": 0, "too_close_to_tell": 3}}, "HSE06 against r²SCAN": {"on_each_member's_sign": {"agree": 4, "disagree": 0}, "on_each_pair's_order": {"agree": 3, "disagree": 0, "too_close_to_tell": 3}, "mean_difference": 0.0, "mean_absolute_difference_as_percent_of_the_mean_size": 0.0, "mean_absolute_difference_in_changes_between_members_as_percent_of_their_mean_size": 8.0}, "PBEsol against r²SCAN": {"on_each_member's_sign": {"agree": 4, "disagree": 0}, "on_each_pair's_order": {"agree": 3, "disagree": 0, "too_close_to_tell": 3}, "mean_difference": -0.0975, "mean_absolute_difference_as_percent_of_the_mean_size": 0.0, "mean_absolute_difference_in_changes_between_members_as_percent_of_their_mean_size": 8.8}}}, {"quantity": "shift from free SiMe3(NMe2)'s C bonded to 3 H and N, in eV", "methods_and_checks": ["Plane-wave PAW DFT in VASP 6.6.1, as the difference of total energies with and without a core hole, corrected on a surface for the hole's periodic images. Each functional takes the same structure, which r²SCAN+rVV10 in our DFT code relaxed, mostly from a learned potential's proposal. Each element's binding energies are tied to one measured line, so the functionals' agreement on their size shows little, and it's their changes between members that test them. The runs have a frozen core, and on our test molecules r²SCAN's 2p shifts of Al, Si, P and S were on average 6 to 7% larger than all-electron PySCF's, by up to 0.6 eV, and some metals' were off by as large a share or more. A small shift whose initial- and final-state parts nearly cancel can be off by a larger one. A member with unlike atoms of an element gives the sort that its note names. Unless the quantity names an element, that atom can be of another element from one member to the next, as the one that binds comes first. Outside metals each face has its own zero, its vacuum level, so a change of binding energy between faces includes that of their potentials, and spectra wouldn't show it as it stands. Members can differ in their site and coverage, and their own records have the known errors."], "members": [{"member": "bare GaAs(110)", "note": "1s of C in SiMe3(NMe2), bonded to 3 H and N; counted from free SiMe3(NMe2)'s C bonded to 3 H and N; its sort is unchecked against measurements", "r²SCAN": -0.52, "HSE06": -0.54, "PBEsol": -0.61}, {"member": "bare InP(110)", "note": "1s of C in SiMe3(NMe2), bonded to 3 H and N; counted from free SiMe3(NMe2)'s C bonded to 3 H and N; its sort is unchecked against measurements", "r²SCAN": -0.6, "HSE06": -0.62, "PBEsol": -0.68}, {"member": "bare In₀.₅Ga₀.₅As(110)", "note": "1s of C in SiMe3(NMe2), bonded to 3 H and N; counted from free SiMe3(NMe2)'s C bonded to 3 H and N; its sort is unchecked against measurements", "r²SCAN": -0.61, "HSE06": -0.62, "PBEsol": -0.7}, {"member": "bare zinc-blende ZnS(110)", "note": "1s of C in SiMe3(NMe2), bonded to 3 H and N; counted from free SiMe3(NMe2)'s C bonded to 3 H and N; its sort is unchecked against measurements", "r²SCAN": -0.22, "HSE06": -0.22, "PBEsol": -0.28}], "agreement": {"margin": 0.1, "all methods": {"on_each_member's_sign": {"agree": 4, "disagree": 0}, "on_each_pair's_order": {"agree": 3, "disagree": 0, "too_close_to_tell": 3}}, "HSE06 against r²SCAN": {"on_each_member's_sign": {"agree": 4, "disagree": 0}, "on_each_pair's_order": {"agree": 3, "disagree": 0, "too_close_to_tell": 3}, "mean_difference": -0.0125, "mean_absolute_difference_as_percent_of_the_mean_size": 2.6, "mean_absolute_difference_in_changes_between_members_as_percent_of_their_mean_size": 5.6}, "PBEsol against r²SCAN": {"on_each_member's_sign": {"agree": 4, "disagree": 0}, "on_each_pair's_order": {"agree": 3, "disagree": 0, "too_close_to_tell": 3}, "mean_difference": -0.08, "mean_absolute_difference_as_percent_of_the_mean_size": 16.4, "mean_absolute_difference_in_changes_between_members_as_percent_of_their_mean_size": 8.0}}}, {"quantity": "shift from free SiMe3(NMe2)'s C bonded to 3 H and Si, in eV", "methods_and_checks": ["Plane-wave PAW DFT in VASP 6.6.1, as the difference of total energies with and without a core hole, corrected on a surface for the hole's periodic images. Each functional takes the same structure, which r²SCAN+rVV10 in our DFT code relaxed, mostly from a learned potential's proposal. Each element's binding energies are tied to one measured line, so the functionals' agreement on their size shows little, and it's their changes between members that test them. The runs have a frozen core, and on our test molecules r²SCAN's 2p shifts of Al, Si, P and S were on average 6 to 7% larger than all-electron PySCF's, by up to 0.6 eV, and some metals' were off by as large a share or more. A small shift whose initial- and final-state parts nearly cancel can be off by a larger one. A member with unlike atoms of an element gives the sort that its note names. Unless the quantity names an element, that atom can be of another element from one member to the next, as the one that binds comes first. Outside metals each face has its own zero, its vacuum level, so a change of binding energy between faces includes that of their potentials, and spectra wouldn't show it as it stands. Members can differ in their site and coverage, and their own records have the known errors."], "members": [{"member": "bare GaAs(110)", "note": "1s of C in SiMe3(NMe2), bonded to 3 H and Si; counted from free SiMe3(NMe2)'s C bonded to 3 H and Si; its sort is unchecked against measurements", "r²SCAN": -0.09, "HSE06": -0.11, "PBEsol": -0.16}, {"member": "bare InP(110)", "note": "1s of C in SiMe3(NMe2), bonded to 3 H and Si; counted from free SiMe3(NMe2)'s C bonded to 3 H and Si; its sort is unchecked against measurements", "r²SCAN": -0.19, "HSE06": -0.21, "PBEsol": -0.25}, {"member": "bare In₀.₅Ga₀.₅As(110)", "note": "1s of C in SiMe3(NMe2), bonded to 3 H and Si; counted from free SiMe3(NMe2)'s C bonded to 3 H and Si; its sort is unchecked against measurements", "r²SCAN": -0.21, "HSE06": -0.22, "PBEsol": -0.28}, {"member": "bare zinc-blende ZnS(110)", "note": "1s of C in SiMe3(NMe2), bonded to 3 H and Si; counted from free SiMe3(NMe2)'s C bonded to 3 H and Si (the one at 289.62 eV in r²SCAN, 1.88 Å from its heavy neighbour); its sort is unchecked against measurements. Of its like atoms that share a line, only the one with the hole gives the shift. They differ in the gas, so a step to another member can include a change of atom.", "r²SCAN": 0.15, "HSE06": 0.15, "PBEsol": 0.1}], "agreement": {"margin": 0.1, "all methods": {"on_each_member's_sign": {"agree": 2, "disagree": 0, "too_close_to_tell": 2}, "on_each_pair's_order": {"agree": 4, "disagree": 0, "too_close_to_tell": 2}}, "HSE06 against r²SCAN": {"on_each_member's_sign": {"agree": 3, "disagree": 0, "too_close_to_tell": 1}, "on_each_pair's_order": {"agree": 4, "disagree": 0, "too_close_to_tell": 2}, "mean_difference": -0.0125, "mean_absolute_difference_as_percent_of_the_mean_size": 7.8, "mean_absolute_difference_in_changes_between_members_as_percent_of_their_mean_size": 5.9}, "PBEsol against r²SCAN": {"on_each_member's_sign": {"agree": 2, "disagree": 0, "too_close_to_tell": 2}, "on_each_pair's_order": {"agree": 4, "disagree": 0, "too_close_to_tell": 2}, "mean_difference": -0.0625, "mean_absolute_difference_as_percent_of_the_mean_size": 39.1, "mean_absolute_difference_in_changes_between_members_as_percent_of_their_mean_size": 5.9}}}, {"quantity": "shift from the substrate's own line, of a surface atom that the species has changed, in eV", "methods_and_checks": ["Plane-wave PAW DFT in VASP 6.6.1, as the difference of total energies with and without a core hole, corrected on a surface for the hole's periodic images. Each functional takes the same structure, which r²SCAN+rVV10 in our DFT code relaxed, mostly from a learned potential's proposal. Each element's binding energies are tied to one measured line, so the functionals' agreement on their size shows little, and it's their changes between members that test them. The runs have a frozen core, and on our test molecules r²SCAN's 2p shifts of Al, Si, P and S were on average 6 to 7% larger than all-electron PySCF's, by up to 0.6 eV, and some metals' were off by as large a share or more. A small shift whose initial- and final-state parts nearly cancel can be off by a larger one. A member with unlike atoms of an element gives the sort that its note names. Unless the quantity names an element, that atom can be of another element from one member to the next, as the one that binds comes first. Outside metals each face has its own zero, its vacuum level, so a change of binding energy between faces includes that of their potentials, and spectra wouldn't show it as it stands. Members can differ in their site and coverage, and their own records have the known errors."], "members": [{"member": "bare GaAs(110)", "note": "2p3/2 of surface Ga bonded to 3 As, and to N of the species; its sort is unchecked against measurements", "r²SCAN": 0.12, "HSE06": 0.13, "PBEsol": 0.1}, {"member": "bare InP(110)", "note": "3d5/2 of surface In bonded to 3 P, and to N of the species; its sort is unchecked against measurements", "r²SCAN": 0.06, "HSE06": 0.07, "PBEsol": 0.04}, {"member": "bare In₀.₅Ga₀.₅As(110)", "note": "3d5/2 of surface In bonded to 3 As, and to N of the species; its sort is unchecked against measurements", "r²SCAN": 0.13, "HSE06": 0.16, "PBEsol": 0.1}, {"member": "bare zinc-blende ZnS(110)", "note": "2p3/2 of surface Zn bonded to 3 S, and to N of the species; its sort is unchecked against measurements", "r²SCAN": -0.24, "HSE06": -0.23, "PBEsol": -0.22}], "agreement": {"margin": 0.1, "all methods": {"on_each_member's_sign": {"agree": 1, "disagree": 0, "too_close_to_tell": 3}, "on_each_pair's_order": {"agree": 3, "disagree": 0, "too_close_to_tell": 3}}, "HSE06 against r²SCAN": {"on_each_member's_sign": {"agree": 3, "disagree": 0, "too_close_to_tell": 1}, "on_each_pair's_order": {"agree": 3, "disagree": 0, "too_close_to_tell": 3}, "mean_difference": 0.015, "mean_absolute_difference_as_percent_of_the_mean_size": 10.9, "mean_absolute_difference_in_changes_between_members_as_percent_of_their_mean_size": 5.1}, "PBEsol against r²SCAN": {"on_each_member's_sign": {"agree": 1, "disagree": 0, "too_close_to_tell": 3}, "on_each_pair's_order": {"agree": 3, "disagree": 0, "too_close_to_tell": 3}, "mean_difference": -0.0125, "mean_absolute_difference_as_percent_of_the_mean_size": 16.4, "mean_absolute_difference_in_changes_between_members_as_percent_of_their_mean_size": 12.8}}}]}